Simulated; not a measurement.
{"formula": "C7H8N2O8", "space_group": "P-1", "property": "relaxed structure and formation energy", "method": {"name": "r²SCAN+rVV10", "program": "dft", "known_error": "On molecular and organic crystals with hydrogen in our tests, none with a Hubbard U, it put 14 formation energies 0.1 eV per atom below their measured enthalpies, and made volumes 5% too small, on average. Its competing phases and elements may have used any of our builds. Put on one zero, their energies agreed within 0.13 meV per atom in nine of ten, but about one magnetic run in fifty ended in another state."}, "notes": ["The hull is built from a list of measured and predicted phases of these elements, in the same method. Most of those were relaxed by a learned potential and then loosely by DFT, which in a few left the potential's cell as it was.", "The formation energy leaves out zero-point energy, which matters with so much hydrogen.", "The cohesive energy is relative to free atoms, and not to free molecules.", "An organic compound can lie far above the hull and still keep, since its bonds change only over high barriers.", "The groups are judged by their atoms' distances, and leave out bonds to metals.", "A label such as C1 counts that element's sites, in the structure's order.", "The formation energy is relative to graphite, H₂ molecules, O₂ molecules and N₂ molecules.", "Our list of phases has no other structure of this formula, so none was compared.", "In a crystal of molecules, the gap in r²SCAN+rVV10 was typically 35 to 45% narrower than by G₀W₀ in our tests."], "structure": {"cell": {"a": 5.095, "b": 6.6, "c": 13.598, "alpha": 93.45, "beta": 91.92, "gamma": 103.39}, "sites": [["C", "2i", 0.0543, 0.2499, 0.4093], ["C", "2i", 0.0838, 0.6201, 0.1131], ["C", "2i", 0.1185, 0.2564, 0.3019], ["C", "2i", 0.1506, 0.4453, 0.1663], ["C", "2i", 0.2777, 0.1327, 0.2582], ["C", "2i", 0.3235, 0.3315, 0.1255], ["C", "2i", 0.3382, 0.9504, 0.3076], ["H", "2i", 0.1514, 0.1846, 0.8853], ["H", "2i", 0.2005, 0.9106, 0.9746], ["H", "2i", 0.2242, 0.8268, 0.5017], ["H", "2i", 0.2031, 0.4566, 0.6957], ["H", "2i", 0.3094, 0.3934, 0.5933], ["H", "2i", 0.3774, 0.9628, 0.8836], ["H", "2i", 0.414, 0.3662, 0.0557], ["H", "2i", 0.4332, 0.2602, 0.7011], ["O", "2i", 0.1126, 0.3098, 0.8495], ["O", "2i", 0.2005, 0.824, 0.5739], ["O", "2i", 0.21, 0.6863, 0.0421], ["O", "2i", 0.235, 0.3241, 0.4707], ["O", "2i", 0.2283, -0.0003, 0.9194], ["O", "2i", 0.2238, 0.8936, 0.3828], ["O", "2i", 0.3594, 0.4224, 0.6638], ["O", "2i", 0.4912, 0.1329, 0.7381], ["N", "2i", 0.0482, 0.407, 0.2541], ["N", "2i", 0.3795, 0.1729, 0.1707]], "relaxed_in": "r²SCAN+rVV10", "before_relaxation": {"source": "a measured one from the Crystallography Open Database", "space_group": "P-1", "cell": {"a": 5.283, "b": 6.65, "c": 13.842, "alpha": 93.06, "beta": 90.51, "gamma": 103.01}, "sites": [["C", "2i", 0.0626, 0.2614, 0.4091], ["C", "2i", 0.0954, 0.625, 0.1144], ["C", "2i", 0.1331, 0.2684, 0.3036], ["C", "2i", 0.162, 0.4521, 0.1682], ["C", "2i", 0.287, 0.1442, 0.26], ["C", "2i", 0.3257, 0.3357, 0.1267], ["C", "2i", 0.3489, 0.9651, 0.3107], ["H", "2i", 0.129, 0.201, 0.8782], ["H", "2i", 0.196, 0.925, 0.9633], ["H", "2i", 0.203, 0.833, 0.5113], ["H", "2i", 0.211, 0.432, 0.6898], ["H", "2i", 0.322, 0.402, 0.604], ["H", "2i", 0.352, 0.975, 0.8871], ["H", "2i", 0.402, 0.364, 0.0638], ["H", "2i", 0.435, 0.229, 0.7015], ["O", "2i", 0.0866, 0.2986, 0.8444], ["O", "2i", 0.1794, 0.8296, 0.5765], ["O", "2i", 0.2068, 0.6825, 0.0412], ["O", "2i", 0.2196, 0.3461, 0.47], ["O", "2i", 0.2279, 0.0041, 0.919], ["O", "2i", 0.2508, 0.9165, 0.3875], ["O", "2i", 0.352, 0.412, 0.6632], ["O", "2i", 0.493, 0.1243, 0.7376], ["N", "2i", 0.065, 0.419, 0.2563], ["N", "2i", 0.3837, 0.1793, 0.1722]]}}, "values": {"formation_energy_eV_per_atom": -0.724, "energy_above_hull_meV_per_atom": 161, "cohesive_energy_eV_per_atom": 4.93, "band_gap_eV": 2.81, "gap_is_direct": false, "least_direct_gap_eV": 2.82, "density_g_per_cm3": 1.86, "volume_Å3_per_atom": 8.87, "magnetic_order": "none", "covalent_groups_of_non_metals_per_formula_unit": {"C7H4N2O6": 1, "H2O": 2}, "dimensions_of_bonding": 0, "is_polar": false, "nearest_neighbours_Å": {"H–O": 0.98, "C–H": 1.08, "C–O": 1.21, "C–N": 1.33}, "neighbours": {"C1, C2 and C7": "2 O at 1.21 to 1.31 Å (126 to 127° apart) and 1 C at 1.49 to 1.51 Å", "C3, C4 and C5": "1 N at 1.33 Å and 2 C at 1.39 to 1.51 Å", "C6": "1 H at 1.08 Å, 1 N at 1.33 Å and 1 C at 1.39 Å (N–C–C 121°)", "H1": "1 O at 1.04 Å, facing 1 O at 1.46 Å (O–H···O 170°)", "H2": "1 O at 0.98 Å, facing 1 O at 1.80 Å (O–H···O 157°)", "H3 and H5": "1 O at 0.98 to 0.99 Å, facing 1 O at 1.70 to 1.71 Å (O–H···O 163 to 175°)", "H4 and H6": "1 O at 0.98 Å, facing 1 N at 1.84 to 1.85 Å (O–H···N 164 to 165°)", "H7": "1 C at 1.08 Å", "H8": "2 O at 1.10 and 1.34 Å (175° apart)", "O1, O2 and O8": "1 H at 0.99 to 1.10 Å and 1 C at 1.29 to 1.31 Å", "O3, O4 and O6": "1 C at 1.21 to 1.23 Å", "O5": "2 H at 0.98 Å (106° apart)", "O7": "3 H (2 at 0.98 and 1 at 1.34 Å)", "N1 and N2": "2 C at 1.33 Å (118° apart)"}, "lowest_mixture_of_other_formulas": [{"formula": "NH4HCO3", "space_group": "Pccn", "share_of_atoms": 0.6, "formation_energy_eV_per_atom": -0.965, "structure_is_from": "the Materials Project"}, {"formula": "CO2", "space_group": "Pa-3", "share_of_atoms": 0.18, "formation_energy_eV_per_atom": -1.384, "structure_is_from": "the Materials Project"}, {"formula": "C", "share_of_atoms": 0.14}, {"formula": "C3H3O3N3", "space_group": "C2/c", "share_of_atoms": 0.08, "formation_energy_eV_per_atom": -0.711, "structure_is_from": "the Materials Project"}], "energy_above_that_mixture_meV_per_atom": 161}, "measured": ["Measured at 120 K: a = 5.283 Å, b = 6.650 Å, c = 13.842 Å, α = 93.06°, β = 90.51° and γ = 103.01° (Vishweshwar et al., The Journal of Physical Chemistry A, 2004; COD 1506838). The relaxed volume is 6.2% smaller. In the measured cell, the relaxed fractional coordinates put every atom within 0.21 Å of its measured place."], "notes_on_the_results": {"notes": ["DFT reaches this structure both by itself and after a learned potential has taken the relaxation's first steps. No distortion of lower symmetry was looked for, except any that an order of spins or orbitals brings, so the crystal may be unstable against one.", "Its volume ends 6% smaller than in the measured structure from which it began. The calculation leaves out thermal and zero-point expansion.", "The strongest bonds, judged by their lengths, form separate C₇H₆O₇N₂ and H₂O groups, and the shortest contact between those is H–O at 1.46 Å. Between atoms other than H it is O–O at 2.49 Å.", "No moments survive from a start with parallel spins.", "The band gap is indirect, from a point near k = (0.3, 0.11, −0.15) to Γ. The least direct gap lies at the zone-boundary point k = (0, 0, 0.5). Here k is in the reciprocal axes of the conventional cell."]}, "run_times": {"relaxation_and_ground_state": ["The learned potential PET-MAD, first guess at the structure, which DFT may not use (50 atoms): 36 s on 4 vCPUs (AMD EPYC).", "r²SCAN+rVV10 single point, 2 runs (50 atoms, 24 k-points, spin-polarised): 12 to 13 s each on 16 vCPUs (AMD EPYC).", "r²SCAN+rVV10 relaxation, 5 runs (50 atoms): from 8 s (24 k-points, 2 steps) to 33 s (24 k-points, 16 steps) on 16 vCPUs (AMD EPYC), summing to 96 s.", "r²SCAN+rVV10 single point with band energies, 2 runs (50 atoms, 24 k-points): 12 s (bands at 53 k-points) and 18 s (bands at 102 k-points) on 16 vCPUs (AMD EPYC).", "Together these used 43 vCPU-minutes."]}}